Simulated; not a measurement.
{"fragment": "BN(C(CH3)(NCH3))(CH3)", "formula": "BC4H9N2", "face": "Ru(0001)", "about": "Part of a network of reactions for the thermal atomic layer deposition of Ru on itself. The slab was cut from the crystal at rev-vdW-DF2's lattice (a = 2.711, c = 4.276 Å), and is 6.4 Å thick, with its lowest 50% of atoms held. In rev-vdW-DF2's tests of this slab with Cl, CO and an adatom, a finer k-mesh than the energies' moved an energy of adsorption by up to 0.01 eV (0.5%), a wider cell (where the site was the same) by 0.01 eV (0.6%), and more held layers by 0.07 eV (3.3%), where the percentages are of those energies' mean size.", "method": "Plane-wave PAW DFT. rev-vdW-DF2 made the structures and vibrations, from starts that learned potentials proposed, and r²SCAN+rVV10, optB88-vdW and RPBE are single points on those structures. optB88-vdW is close kin to rev-vdW-DF2, so their agreement shows little, and RPBE has no dispersion, so it binds large fragments too weakly. A star marks what is adsorbed. Each fragment is alone in its cell on a clean face, where a film that grows is crowded and rough. Energies are electronic, with no zero-point energy unless they say so. The slab is Ru64, with its lowest 32 atoms held, in a cell of 1.02 nm² by 25 Å, with a dipole correction. Its k-mesh is 2×2 shifted for structures and 3×3 shifted for energies, which are extrapolated from a Gaussian smearing of 0.2 eV. Each energy had a search for lower electronic states. rev-vdW-DF2's also tested for a magnet, and the other methods have spin only where it found one. Free molecules and solids were relaxed in rev-vdW-DF2 too, in cells and meshes of their own, and each method has one cutoff for them and the slab. Atoms count as bonded within 1.22 times the sum of their covalent radii plus 0.1 Å, and hollows of different stacking aren't told apart. Wavenumbers are with the slab held still, so by the reduced mass the stretch of a bond to one of its atoms is too low, by up to about half where that atom is much the lighter.", "search": "The learned potential PET-MAD relaxed 112 starts, which were made by docking it at random sites. It then tried 96 changes to the lowest. Another learned potential relaxed 144 more starts. DFT relaxed 5 of the proposed structures.", "known_errors": ["Against 9 binding energies of H, O and small molecules on Ru, Rh and Ir, derived from measurements, the mean absolute error was 0.33 eV (29% of the mean size) in rev-vdW-DF2, 0.49 (43%) in r²SCAN+rVV10, 0.33 (29%) in optB88-vdW and 0.29 (25%) in RPBE. In rev-vdW-DF2, all of them were too strong. RPBE's error is mostly that of NH₃ and two alkanes, which it binds too weakly or not at all. In rev-vdW-DF2, 7 differences between them of over 0.2 eV (0.61 on average) were 25% off, and 100% had the right sign. So rev-vdW-DF2 missed our pass mark (0.2 eV and 25%, with differences under 50% off and 85% right in sign). Trends between faces are barely tested. No measured case had a halogen, a precursor or a large ligand, or was on Mo or a compound.", "A random 75 early fragments were searched again, about three times as hard and from another seed. In rev-vdW-DF2 that found a state over 0.1 eV lower (3% of a mean formation energy) in 6 of them, by at most 0.8 eV. The larger ones among them had had about 50 to 65 starts on PET-MAD, where later ones have 112."], "formation_energy_eV": {"reaction": "BH3(g) + 2 NH3(g) + 4 CH4(g) → BN(C(CH3)(NCH3))(CH3)* + 8 H2(g)", "rev-vdW-DF2": 0.72, "r²SCAN+rVV10": 1.05, "optB88-vdW": 0.77, "RPBE": 3.03, "range": "2.31 eV, 166% of their mean size (0.33 eV without RPBE)", "signs": "agree"}, "in_rev-vdW-DF2": {"bonded": "B to 3 Ru; N to 1 Ru", "bonds_to_the_slab_Å": {"B1–Ru(s)": [2.06, 2.1, 2.14], "N12–Ru(s)": [2.13]}, "own_bonds_Å": {"B1–N2": 1.46, "N2–C3": 1.46, "N2–C7": 1.35, "C7–C8": 1.5, "C7–N12": 1.33, "N12–C13": 1.45}, "bader_charge_e": 0.06, "bader_charges_e": {"B1": 0.69, "N2": -1.44, "C3": 0.34, "C7": 1.02, "C8": 0.02, "N12": -1.09, "C13": 0.33}, "work_function_eV": {"clean": 5.3, "with_it": 3.59}, "d_band_centre_of_the_bonded_atoms_when_clean_eV": -1.46, "largest_move_of_a_slab_atom_Å": 0.26, "wavenumbers_cm-1": "42 61 96 99 149 170 200 219 229 262 294 339 403 415 473 565 571 593 777 940 1006 1018 1042 1064 1099 1103 1158 1256 1325 1354 1376 1400 1422 1426 1437 1445 1457 1466 1516 2638 2881 2930 2954 2983 2994 3012 3025 3068", "poses_and_their_eV_above_it_on_the_structures_mesh": [["B to 3 Ru; N to 1 Ru", 0.0], ["B to 3 Ru; N to 1 Ru; C to 1 Ru; N to 2 Ru", 0.03], ["B to 3 Ru; N to 1 Ru (×2)", 0.25], ["B to 3 Ru; C to 1 Ru; N to 2 Ru", 0.25]], "structure_Å": "B1 0.00 0.00 1.37; N2 -0.04 0.10 2.83; C3 0.04 -1.06 3.70; H4 0.11 -1.95 3.06; H5 -0.85 -1.16 4.33; H6 0.95 -1.03 4.33; C7 -0.17 1.38 3.26; C8 -0.24 1.67 4.73; H9 0.00 0.79 5.33; H10 -1.26 2.00 5.02; H11 0.46 2.47 5.01; N12 -0.22 2.30 2.32; C13 -0.45 3.68 2.71; H14 -1.31 4.12 2.13; H15 0.44 4.31 2.51; H16 -0.75 3.80 3.76; Ru(s) -1.48 -0.65 0.03; Ru(s) -0.05 1.82 0.25; Ru(s) 1.42 -0.65 0.02"}, "run_times": ["a search for a fragment's poses with the learned potential PET-MAD (80 atoms): 541 s on 16 vCPUs (AMD EPYC).", "relaxations with a learned potential, and not DFT (80 atoms): 12 s on one shared H100.", "rev-vdW-DF2 relaxation of a slab, 6 runs (64 to 80 atoms): 29 to 1,088 s each on 16 vCPUs (AMD EPYC, Intel Xeon).", "rev-vdW-DF2 single point on a slab, with a search for lower electronic states, 4 runs (64 to 80 atoms): 18 to 319 s each on 16 vCPUs (AMD EPYC).", "r²SCAN+rVV10 single point on a slab, with a search for lower electronic states, 2 runs (64 to 80 atoms): 115 to 420 s each on 16 vCPUs (AMD EPYC, Intel Xeon).", "optB88-vdW single point on a slab, with a search for lower electronic states, 2 runs (64 to 80 atoms): 35 to 109 s each on 16 vCPUs (AMD EPYC).", "RPBE single point on a slab, with a search for lower electronic states, 2 runs (64 to 80 atoms): 31 to 41 s each on 16 vCPUs (AMD EPYC).", "rev-vdW-DF2 force constants of an adsorbate by finite differences in the DFT code, 3 runs (80 atoms): 497 to 2,177 s each on 16 vCPUs (AMD EPYC, Intel Xeon)."]}